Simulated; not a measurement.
{"formula": "Ca3Y3MgSe8", "space_group": "R-3m", "property": "plasma frequency and Fermi velocity", "method": {"name": "r²SCAN+rVV10", "program": "The DFT code and BoltzTraP2 26.3.1", "known_error": "In our tests on 28 metals, its plasma frequencies missed the measured ones by 13% in the median and were mostly too high, most of all in the magnets Fe and FeSn, at 1.7 and 2.6 times the measured."}, "notes": ["BoltzTraP2 interpolated the bands from 189 irreducible k-points. The sums over the Fermi surface are at 300 K, without spin–orbit coupling. The plasma frequency is Drude's, unscreened. All electrons are taken to have one mean free path λ, which isn't calculated. Correlations that make electrons heavier are left out."], "structure": {"cell": {"a": 8.12, "c": 20.27}, "sites": [["Ca", "9d", 0.5, 0, 0.5], ["Y", "9e", 0.5, 0, 0], ["Mg", "3a", 0, 0, 0], ["Se", "6c", 0, 0, 0.2515], ["Se", "18h", 0.1629, 0.8371, 0.0785]], "relaxed_in": "r²SCAN+rVV10", "starting_structure": "a calculated one from the Alexandria database"}, "values": {"plasma_frequency_eV": 2.53, "rms_fermi_velocity_1e5_m_per_s": 5.51, "resistivity_times_mean_free_path_1e-16_ohm_m2": 42.6, "lowest_plasma_frequency_eV": 2.42, "highest_plasma_frequency_eV": 2.58, "resistivity_times_mean_free_path_along_best_axis_1e-16_ohm_m2": 41.6, "resistivity_times_mean_free_path_along_worst_axis_1e-16_ohm_m2": 44.8}, "ground_state": {"method": "r²SCAN+rVV10", "program": "dft", "energy_above_hull_meV_per_atom": 31, "magnetic_order": "none"}, "notes_on_the_results": {"notes": ["The plasma frequency is 2.58 eV in the ab plane and 2.42 along c, with a root mean square of 2.53. On their own k-mesh, these sums have 0.21 states per eV and atom at the Fermi level.", "The resistivity times λ is 41.6 × 10⁻¹⁶ Ω m² in the ab plane and 44.8 along c, with a harmonic mean of 42.6.", "The remaining notes are on the crystal's structure and ground state.", "The ground state's Fermi level lies about 0.5 eV above a gap of about 1.6 eV, with 1 electron between them for every 15 atoms."]}, "run_times": {"this_property": ["r²SCAN+rVV10 single point with band energies, 5 runs (15 atoms, 5×5×5 k-mesh): from 10 s (bands at 32 k-points) to 28 s (bands at 320 k-points) on 16 vCPUs (AMD EPYC), summing to 95 s.", "BoltzTraP2, band interpolation and Boltzmann transport, 3 runs (15 atoms, 3 bands): from 3 s (32 irreducible k-points) to 4 s (189 irreducible k-points) on 4 vCPUs (AMD EPYC), summing to 11 s.", "Together these used 26 vCPU-minutes."]}}